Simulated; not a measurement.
{"material": "amorphous SiO₂/largely crystalline HfO₂ with an oxide layer of 75% Sc and 25% Mg", "family": "dipole layers between amorphous silica and largely crystalline hafnia", "design": {"dopant": "Mg", "codopant": "Sc", "share": 75}, "added_cations_1e14_per_cm2": {"Mg": 1.81, "Sc": 5.44}, "method": "Learned potentials made this structure. NEP89 quenched the two films, and PET-MAD relaxed them, and then, with every mass set to 25 u, melted the middle of the stack at 5000 K, held it at 3200 K for 4.5 ps, cooled it to 1400 K in 9 ps and then to 100 K, and relaxed it. r²SCAN at 500 eV (PAW, Γ point, dipole correction) then relaxed it for up to 12 steps, towards 0.12 eV/Å. Atoms tagged 0 stayed where the potentials put them, and those tagged 2 moved as one body. The undoped stacks' and crystalline oxides' values were calculated beforehand in the DFT code, with the same PAW files. A threshold shift is the vacuum step of a blank, which is the same stack with a layer of HfO₂, less this stack's.", "check_against_measurements": "This method missed its check: for six elements, differences between mean shifts were 0.32 V off, where 0.25 was allowed and predicting no change gives 0.44. That supports a large change's direction, and not its size. The other quantities are unchecked. Measured with Sc alone, in other stacks: −0.05 V for a whole film of its oxide, with fixed charge taken out (Adachi et al., ECS Transactions 11(4), 157, 2007).", "limits": "There is no silicon channel, gate metal or fixed charge, and the layer was put at the interface by hand. The potentials have no explicit long-range electrostatics. PET-MAD's energies favour large dipoles more than r²SCAN's do, so it probably exaggerates differences between layers. The slab's free faces can set its gap. The melt's height is fixed by an assumed volume for each oxide, which the added thickness mostly repeats.", "note": "This is one small glass. Its step scatters from glass to glass by 0.6 to 1.2 V, depending on the layer, so only the mean of many is a prediction. A state's shares are as the DFT code divides it among the atoms, and another division would give other shares.", "zero_of_the_shifts": "The blank only adds HfO₂ to HfO₂, which should shift nothing, yet its vacuum step lies 0.26 ± 0.05 V from that of the stack with no layer, for an unknown cause. So the zero of these shifts is unsure by about that much, and those from the blank were mostly more negative than the measured ones. This layer's mean shift is negative from the blank and positive from the stack with no layer, so the calculation doesn't show which way it moves a threshold.", "threshold_shift_of_all_cells_V": {"mean": -0.183, "standard_error": 0.07, "cells": 128, "mean_from_the_stack_with_no_layer": 0.082}, "r2SCAN": {"vacuum_step_hafnia_less_silica_eV": -1.972, "slab_gap_eV": 3.996, "highest_filled_state_shares": {"O": 0.95, "Si": 0.02, "Hf": 0.0, "Mg": 0.0, "Sc": 0.03}, "lowest_empty_state_shares": {"O": 0.4, "Si": 0.0, "Hf": 0.6, "Mg": 0.0, "Sc": 0.0}, "threshold_shift_V": 0.049, "largest_force_left_eV_per_angstrom": 0.078, "dopants": {"Mg": {"effective_coordination_number": 4.96, "oxygen_bond_angstrom": 2.079, "share_of_its_oxygens_on_Si": 0.55, "share_of_its_oxygens_on_Hf": 0.64}, "Sc": {"effective_coordination_number": 4.95, "oxygen_bond_angstrom": 2.069, "share_of_its_oxygens_on_Si": 0.41, "share_of_its_oxygens_on_Hf": 0.64}}, "Si_O_Si_bridges": 38, "oxygens_on_one_Si": 20, "O_O_bonds": 0}, "structure_from_the_learned_potentials": {"cell_angstrom": [10.5, 10.5, 29.0], "elements": "O O O O O Si O Si O O O O Si O Si O Si O Si O O O O Si O Si Si Si O Si O O O Si O Si Si O Si Si O O Si O O Si O Si O O O O O O O Si Si O O O O Si O O O O O O Si O O Si O O O O Hf O Hf Hf Hf Hf O O O O O O O Hf O O O O O O Hf O Hf Hf O O O O O O Hf O O O O Hf O Hf O O O Hf O Hf O O O O Hf O O O O O Hf Hf Hf O O Hf Hf O O Hf O Hf Hf Hf O Mg Sc O Sc Sc O Mg O O O Sc O O Sc Sc O O O", "tags": "1110100010101001100111111110100100011111110100100011001110100000010000101121112222212122212111212212111121221121212122222211221222121111121121121111111111111111111", "positions_angstrom": [[5.385, 0.395, 11.046], [2.453, 7.674, 10.059], [8.147, 3.638, 12.109], [7.817, 4.798, 8.244], [2.166, 3.279, 14.95], [1.522, 1.25, 6.493], [5.402, 3.393, 7.987], [4.64, 0.647, 6.624], [6.23, 7.995, 11.669], [2.52, 8.545, 5.673], [4.305, 4.439, 10.075], [1.077, 5.396, 6.973], [4.896, 10.333, 9.59], [9.558, 6.74, 8.205], [8.636, 4.002, 7.087], [9.494, 1.021, 9.644], [2.053, 6.69, 11.232], [3.071, 0.876, 6.379], [10.462, 2.067, 8.846], [3.254, 6.662, 12.338], [0.185, 1.138, 14.574], [7.458, 6.874, 9.678], [6.771, 1.403, 13.342], [8.044, 6.051, 14.463], [9.088, 0.097, 12.357], [1.26, 2.012, 15.389], [7.432, 9.574, 16.413], [1.106, 8.886, 6.39], [0.211, 4.157, 12.343], [4.436, 5.568, 5.992], [0.708, 10.421, 5.93], [0.728, 2.898, 10.04], [4.964, 9.688, 5.99], [10.241, 6.297, 6.785], [1.336, 2.779, 5.887], [6.931, 8.292, 10.234], [4.228, 3.968, 11.637], [8.148, 9.336, 10.341], [5.379, 1.095, 12.532], [9.382, 10.321, 10.75], [5.138, 4.984, 12.573], [9.381, 5.314, 10.477], [2.011, 4.146, 6.52], [2.695, 3.504, 11.895], [1.316, 8.785, 8.017], [4.153, 4.334, 8.471], [4.324, 0.48, 13.592], [5.995, 3.208, 6.462], [0.04, 7.7, 6.007], [4.352, 5.691, 7.612], [8.894, 6.091, 13.007], [0.148, 9.336, 10.91], [7.597, 3.036, 6.357], [9.241, 5.176, 6.118], [3.282, 10.062, 9.697], [1.294, 3.907, 11.161], [9.226, 4.764, 12.016], [9.753, 3.099, 7.828], [6.724, 6.965, 14.288], [5.626, 4.54, 5.597], [3.855, 8.33, 7.912], [4.02, 8.399, 6.282], [4.667, 7.1, 5.546], [5.421, 1.825, 5.858], [1.115, 1.322, 8.038], [5.814, 9.02, 9.338], [2.792, 3.655, 7.873], [5.012, 0.698, 8.208], [2.661, 8.774, 8.934], [3.067, 4.83, 5.478], [1.676, 5.323, 10.464], [8.626, 5.834, 9.173], [4.09, 0.06, 17.696], [4.312, 2.656, 18.866], [2.245, 2.03, 23.521], [7.816, 5.23, 17.617], [4.022, 9.455, 19.436], [5.675, 8.36, 19.366], [7.494, 8.427, 23.094], [2.243, 5.841, 21.999], [0.494, 8.428, 23.097], [0.495, 3.177, 23.096], [7.495, 6.954, 21.706], [9.218, 0.348, 19.78], [0.494, 9.679, 21.512], [7.502, 0.169, 17.724], [0.495, 1.706, 21.706], [5.745, 7.282, 23.52], [0.495, 4.429, 21.514], [5.217, 7.051, 13.0], [9.242, 9.721, 23.467], [5.793, 0.373, 19.857], [1.987, 3.445, 18.535], [1.802, 6.161, 15.476], [9.243, 2.03, 23.52], [0.62, 8.832, 14.126], [3.995, 8.427, 23.097], [7.493, 1.704, 21.706], [5.597, 1.484, 17.993], [5.744, 5.841, 21.998], [0.891, 7.086, 12.281], [0.489, 2.731, 16.677], [5.76, 5.197, 19.759], [5.954, 9.774, 15.824], [2.244, 7.28, 23.522], [7.634, 8.258, 17.349], [5.743, 0.592, 21.996], [9.244, 7.28, 23.522], [9.202, 8.268, 19.387], [2.333, 8.376, 19.025], [3.992, 4.427, 21.515], [0.42, 9.484, 19.301], [7.494, 9.678, 21.51], [4.039, 10.015, 15.33], [3.992, 9.677, 21.513], [9.028, 6.566, 15.628], [2.242, 9.722, 23.47], [2.243, 0.592, 21.997], [0.494, 6.955, 21.707], [9.244, 0.592, 21.995], [5.744, 2.031, 23.521], [5.743, 4.473, 23.472], [8.654, 9.881, 15.398], [9.237, 5.656, 19.825], [7.494, 3.176, 23.097], [3.994, 1.705, 21.707], [0.229, 8.286, 17.352], [3.994, 6.954, 21.71], [7.492, 4.428, 21.513], [2.241, 4.472, 23.473], [7.62, 4.392, 19.41], [9.244, 5.841, 21.997], [7.431, 9.337, 19.409], [3.368, 5.458, 17.499], [9.576, 3.148, 19.18], [3.861, 4.546, 19.259], [1.839, 4.465, 16.527], [9.244, 4.47, 23.47], [2.211, 0.327, 19.85], [9.26, 1.648, 17.916], [5.744, 9.722, 23.47], [0.525, 4.525, 19.443], [9.145, 6.856, 17.632], [3.994, 3.176, 23.098], [0.464, 5.631, 17.712], [6.587, 3.537, 13.121], [0.626, 9.776, 15.858], [7.246, 2.69, 18.423], [2.137, 7.491, 14.069], [8.658, 1.009, 14.11], [2.234, 5.599, 19.964], [2.382, 1.449, 18.195], [7.448, 4.535, 14.65], [5.072, 2.646, 12.056], [0.358, 0.35, 17.78], [2.049, 7.291, 17.326], [2.492, 8.751, 15.998], [2.293, 0.828, 15.929], [7.203, 3.551, 16.363], [10.016, 8.467, 12.563], [4.102, 8.292, 14.154], [8.493, 2.096, 16.072], [5.594, 2.458, 16.292]]}, "structure_after_r2SCAN": {"cell_angstrom": [10.5, 10.5, 29.0], "elements": "O O O O O Si O Si O O O O Si O Si O Si O Si O O O O Si O Si Si Si O Si O O O Si O Si Si O Si Si O O Si O O Si O Si O O O O O O O Si Si O O O O Si O O O O O O Si O O Si O O O O Hf O Hf Hf Hf Hf O O O O O O O Hf O O O O O O Hf O Hf Hf O O O O O O Hf O O O O Hf O Hf O O O Hf O Hf O O O O Hf O O O O O Hf Hf Hf O O Hf Hf O O Hf O Hf Hf Hf O Mg Sc O Sc Sc O Mg O O O Sc O O Sc Sc O O O", "tags": "1110100010101001100111111110100100011111110100100011001110100000010000101121112222212122212111212212111121221121212122222211221222121111121121121111111111111111111", "positions_angstrom": [[5.457, 0.323, 10.98], [2.51, 7.604, 9.99], [8.216, 3.511, 11.973], [7.817, 4.798, 8.244], [2.097, 3.12, 14.671], [1.522, 1.25, 6.493], [5.402, 3.393, 7.987], [4.64, 0.647, 6.624], [6.176, 8.005, 11.597], [2.52, 8.545, 5.673], [4.297, 4.477, 10.06], [1.077, 5.396, 6.973], [4.923, 10.284, 9.544], [9.558, 6.74, 8.205], [8.636, 4.002, 7.087], [9.42, 1.01, 9.532], [2.036, 6.585, 11.088], [3.071, 0.876, 6.379], [10.462, 2.067, 8.846], [3.201, 6.484, 12.225], [0.1, 0.993, 14.316], [7.426, 6.795, 9.713], [6.69, 1.387, 13.241], [7.964, 5.988, 14.284], [9.003, 0.016, 12.189], [1.16, 1.883, 15.12], [7.323, 9.418, 16.124], [1.106, 8.886, 6.39], [0.229, 4.182, 12.326], [4.436, 5.568, 5.992], [0.708, 10.421, 5.93], [0.699, 2.8, 10.096], [4.964, 9.688, 5.99], [10.241, 6.297, 6.785], [1.336, 2.779, 5.887], [6.925, 8.249, 10.179], [4.205, 3.951, 11.591], [8.23, 9.184, 10.235], [5.316, 1.057, 12.427], [9.378, 10.294, 10.605], [5.163, 4.922, 12.514], [9.433, 5.264, 10.41], [2.011, 4.146, 6.52], [2.684, 3.492, 11.868], [1.316, 8.785, 8.017], [4.153, 4.334, 8.471], [4.214, 0.442, 13.429], [5.995, 3.208, 6.462], [0.04, 7.7, 6.007], [4.352, 5.691, 7.612], [8.795, 6.044, 12.831], [0.203, 9.391, 10.771], [7.597, 3.036, 6.357], [9.241, 5.176, 6.118], [3.311, 10.027, 9.722], [1.286, 3.869, 11.135], [9.232, 4.7, 11.925], [9.753, 3.099, 7.828], [6.652, 6.92, 14.17], [5.626, 4.54, 5.597], [3.855, 8.33, 7.912], [4.02, 8.399, 6.282], [4.667, 7.1, 5.546], [5.421, 1.825, 5.858], [1.115, 1.322, 8.038], [5.867, 9.0, 9.235], [2.792, 3.655, 7.873], [5.012, 0.698, 8.208], [2.661, 8.774, 8.934], [3.067, 4.83, 5.478], [1.655, 5.225, 10.32], [8.626, 5.834, 9.173], [3.99, -0.126, 17.365], [4.172, 2.473, 18.557], [2.103, 1.849, 23.191], [7.666, 5.085, 17.316], [3.889, 9.292, 19.12], [5.531, 8.194, 19.057], [7.353, 8.247, 22.764], [2.101, 5.661, 21.669], [0.353, 8.248, 22.767], [0.353, 2.997, 22.766], [7.353, 6.774, 21.376], [9.07, 0.197, 19.471], [0.352, 9.499, 21.182], [7.378, 0.023, 17.423], [0.353, 1.526, 21.377], [5.604, 7.102, 23.19], [0.353, 4.248, 21.184], [5.162, 6.994, 12.875], [9.101, 9.541, 23.138], [5.654, 0.206, 19.536], [1.858, 3.287, 18.214], [1.689, 6.039, 15.207], [9.102, 1.849, 23.19], [0.497, 8.717, 13.898], [3.853, 8.247, 22.768], [7.352, 1.524, 21.376], [5.477, 1.322, 17.682], [5.602, 5.66, 21.668], [0.836, 7.027, 12.061], [0.341, 2.636, 16.353], [5.62, 5.03, 19.439], [5.861, 9.652, 15.519], [2.102, 7.1, 23.193], [7.509, 8.11, 17.077], [5.602, 0.411, 21.666], [9.102, 7.1, 23.192], [9.057, 8.12, 19.129], [2.201, 8.223, 18.749], [3.85, 4.247, 21.185], [0.28, 9.332, 18.99], [7.352, 9.498, 21.181], [3.918, 9.913, 15.123], [3.851, 9.497, 21.183], [8.982, 6.47, 15.42], [2.1, 9.542, 23.141], [2.102, 0.412, 21.667], [0.353, 6.775, 21.378], [9.103, 0.412, 21.665], [5.602, 1.851, 23.191], [5.602, 4.292, 23.143], [8.574, 9.739, 15.154], [9.105, 5.505, 19.492], [7.352, 2.996, 22.767], [3.853, 1.525, 21.378], [0.1, 8.151, 17.12], [3.852, 6.773, 21.38], [7.35, 4.248, 21.184], [2.1, 4.292, 23.144], [7.487, 4.231, 19.09], [9.103, 5.661, 21.668], [7.282, 9.174, 19.093], [3.262, 5.302, 17.204], [9.427, 3.0, 18.883], [3.728, 4.369, 18.947], [1.731, 4.332, 16.208], [9.102, 4.29, 23.14], [2.086, 0.178, 19.528], [9.122, 1.502, 17.625], [5.603, 9.542, 23.14], [0.398, 4.359, 19.113], [9.027, 6.705, 17.415], [3.853, 2.996, 22.768], [0.346, 5.496, 17.418], [6.598, 3.461, 12.894], [0.495, 9.645, 15.608], [7.103, 2.534, 18.12], [2.038, 7.411, 13.85], [8.571, 0.918, 13.92], [2.097, 5.433, 19.637], [2.269, 1.296, 17.88], [7.388, 4.467, 14.433], [5.024, 2.59, 11.897], [0.22, 0.226, 17.493], [1.908, 7.127, 17.055], [2.351, 8.621, 15.762], [2.172, 0.715, 15.718], [7.049, 3.421, 16.08], [9.945, 8.398, 12.307], [3.998, 8.221, 13.947], [8.358, 1.976, 15.795], [5.438, 2.323, 16.005]]}, "run_times": ["melt and quench of 2 cells with the learned potential PET-MAD, 64 runs (163 atoms): 2,967 to 6,470 s each on 4 vCPUs (AMD EPYC, Intel Xeon).", "r²SCAN relaxation, 128 runs (163 atoms): 99 to 826 s each on 16 vCPUs (AMD EPYC, Intel Xeon).", "HSE06 single point, 4 runs (163 atoms): 669 to 952 s each on 16 vCPUs (Intel Xeon)."]}